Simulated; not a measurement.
{"formula": "FeSeS", "space_group": "P2_1/c", "property": "spin–orbit splittings at the band edges", "method": {"name": "r²SCAN with spin–orbit coupling", "program": "dft", "known_error": "In our tests on 11 semiconductors with no atom heavier than tellurium, r²SCAN's split-off energies were typically 5% under the measured ones (in Carrier and Wei, arXiv:cond-mat/0403409), while its gaps are usually too narrow, and its spin splittings have had only one test against measurement (Sakano et al., arXiv:1205.3005)."}, "notes": ["The bands, and so the gap, were made self-consistent with spin–orbit coupling, with no atom moved.", "The crystal has an inversion, which with time reversal keeps every level twofold, so no band's spins are split.", "Coordinates of k are in the reciprocal axes of the conventional cell."], "values": {"r²SCAN_gap_without_the_coupling_eV": 1.04, "r²SCAN_gap_with_the_coupling_eV": 1.02, "valence_top_at": "near k = (0.4, 0, −0.4)", "conduction_bottom_at": "zone-boundary point k = (0.5, 0.5, −0.5)", "valence_spin_splitting_meV": 0, "valence_spin_splitting_coefficient_α_eV_Å": 0, "conduction_spin_splitting_meV": 0, "conduction_spin_splitting_coefficient_α_eV_Å": 0}, "structure": {"cell": {"a": 5.785, "b": 5.581, "c": 5.777, "beta": 105.93}, "sites": [["Fe", "4e", 0.2378, 0.0094, 0.2445], ["Se", "4e", 0.3505, 0.627, 0.148], ["S", "4e", 0.1416, 0.1267, 0.856]], "relaxed_in": "r²SCAN", "starting_structure": "a calculated one from the Alexandria database"}, "ground_state": {"method": "r²SCAN", "program": "dft", "energy_above_hull_meV_per_atom": 27, "magnetic_order": "none"}, "notes_on_the_results": {"notes": ["Without the coupling, neither edge is a threefold level that lies clear of the other bands, so no split-off energy is given.", "The remaining notes are on the crystal's structure and ground state.", "At its size, the gap in r²SCAN is typically 20 to 40% too narrow, by our tests, and can be under half the real one."]}, "run_times": {"this_property": ["r²SCAN+SOC single point with band energies (12 atoms, 48 k-points, with a search for the band edges over many further k-points): 12 s on 16 vCPUs (AMD EPYC)."]}}